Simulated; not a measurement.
{"formula": "LaYRhPd", "space_group": "F-43m", "property": "orbital make-up of the electronic states", "method": {"name": "r²SCAN, with Löwdin's projections of the states", "program": "our DFT code", "known_error": "In our tests on 61 crystals, our DFT code and VASP agreed within 0.05 eV on a centre and 1 point on a share nine times in ten, but another choice of orbitals often changes a share by 10 to 60% of itself, and typically moves a centre by 0.1 eV, or by 0.3 for an early metal's d and 0.7 for a metal's p."}, "notes": ["Our DFT code projects the states on free atoms' orbitals, made orthogonal by Löwdin's method, and our own script averages over energy, so counts and shares are approximate.", "A shell's centre is the mean energy of the middle 80% of its filled states, over all its element's atoms, and its marks are the means around their 10% and 90% points. Its count includes its share of the bonds, so a formally empty shell has one too.", "Energies are from the Fermi level, and states are counted down to −12 eV, or −17 for La 5d and Y 4d. A shell may have gaps between its marks, so its centre is a mean and needn't be a level. Weight in a distant band can pull a mark far out, and the centre too.", "Densities of states are of both spins, and are converged to about 5%, except beside narrow peaks and in dips. Those at the Fermi level are averaged over about 0.1 eV, so beside a steep edge they take in its tail.", "The rest of the states lies in shells that aren't named, such as most elements' outer s, or in no orbital, as between the atoms. Most metals' empty p shells aren't projected on, so their neighbours' counts and shares take in part of that weight.", "The d shells of La and Y are wide enough to take in part of the neighbours' states, so their weight in the filled states and at the Fermi level can be too high.", "The f shell of La is empty in the free atom, so its count is mixed in from other states, and its weight in the filled states and at the Fermi level depends much on the projection."], "values": {"filled_shells": {"La 5d": {"electrons_per_atom": 2.2, "centre_eV": -2.61, "lower_mark_eV": -4.0, "upper_mark_eV": -0.5}, "La 4f": {"electrons_per_atom": 0.2, "centre_eV": -2.24, "lower_mark_eV": -3.7, "upper_mark_eV": -0.5}, "Y 4d": {"electrons_per_atom": 1.9, "centre_eV": -2.38, "lower_mark_eV": -4.0, "upper_mark_eV": -0.5}, "Rh 4d": {"electrons_per_atom": 8.4, "centre_eV": -2.27, "lower_mark_eV": -3.4, "upper_mark_eV": -1.4}, "Pd 4d": {"electrons_per_atom": 9.2, "centre_eV": -3.43, "lower_mark_eV": -4.0, "upper_mark_eV": -2.2}}, "states_at_the_fermi_level_per_eV_per_atom": 0.51, "mean_states_per_eV_per_atom_in_ranges_from_the_fermi_level": {"−1.5 to 0 eV": 0.5, "−0.3 to 0 eV": 0.51, "0 to 0.3 eV": 0.57, "0 to 1.5 eV": 0.85}, "shares_at_the_fermi_level_percent": {"La 5d": 29, "Y 4d": 20, "Rh 4d": 18, "Pd 4d": 7, "La 4f": 3, "the rest": 23}, "states_at_the_fermi_level_per_eV_per_atom_of_its_element": {"La 5d": 0.59, "La 4f": 0.056, "Y 4d": 0.42, "Rh 4d": 0.38, "Pd 4d": 0.14}}, "structure": {"cell": {"a": 7.089}, "sites": [["La", "4a", 0, 0, 0], ["Y", "4b", 0.5, 0.5, 0.5], ["Rh", "4c", 0.25, 0.25, 0.25], ["Pd", "4d", 0.75, 0.75, 0.75]], "relaxed_in": "r²SCAN", "starting_structure": "a calculated one from the Alexandria database"}, "ground_state": {"method": "r²SCAN", "program": "our DFT code", "energy_above_hull_meV_per_atom": 94, "magnetic_order": "none"}, "notes_on_the_results": {"notes": ["Within 1.5 eV of the Fermi level the density of states, per eV and atom and averaged over about 0.1 eV, is highest (1.22) at +1.35 eV. Within 1.5 eV of the Fermi level it is lowest (0.17) at −0.50 eV."]}, "run_times": {"this_property": ["Our DFT code, r²SCAN single point with density of states (4 atoms, 9×9×9 k-mesh, 16×16×16 k-mesh for the density of states): 27 s on 4 vCPUs (AMD EPYC)."]}}